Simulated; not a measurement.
{"material": "amorphous Zr₄₃Ta₃₇Hf₁₃Si₇ oxide", "nominal_atomic_percent": {"Hf": 4.08, "O": 68.6, "Si": 2.2, "Ta": 11.62, "Zr": 13.5}, "how_its_cells_were_made": "The learned potential PET-MAD-S 1.6 cooled 6 melts of about 102 atoms (starting temperature 4200 to 4500 K) at 93 to 99 K/ps, with its pressure corrected to DFT's, to 45% of their starting temperature, and then to 300 K in a few ps. VASP, in r²SCAN+rVV10 without spin, then relaxed each glass's atoms and volume at 0 K. Springs kept the hot anions from pairing. So fast a quench leaves more disorder than a real glass has, and the composition may really crystallise or unmix.", "cell": "Number 2 of 6. One cell's values scatter about the glass's.", "atoms_in_the_cell": {"Hf": 4, "O": 70, "Si": 2, "Ta": 12, "Zr": 14}, "structure": {"method": "A learned potential's quench, last relaxed in r²SCAN+rVV10 by our DFT code.", "cubic_cell_side_angstrom": 11.01, "positions_angstrom": {"Hf": [[6.3, 4.92, 9.01], [8.4, 9.65, 7.08], [8.55, 7.71, 9.97], [8.91, 6.78, 2.37]], "O": [[1.87, 2.83, 10.54], [9.18, 3.25, 6.08], [6.32, 10.62, 2.97], [3.47, 8.77, 10.24], [0.15, 1.03, 9.67], [6.0, 1.94, 6.24], [0.34, 4.73, 0.34], [2.98, 1.62, 1.45], [3.42, 8.11, 5.48], [1.08, 1.3, 4.54], [5.55, 4.38, 0.19], [9.2, 6.54, 0.42], [7.92, 4.65, 10.3], [2.63, 7.14, 2.87], [8.48, 0.37, 6.08], [4.26, 9.66, 1.7], [10.57, 3.85, 8.42], [3.3, 4.67, 1.21], [1.63, 5.16, 3.91], [6.86, 6.43, 1.98], [9.07, 7.89, 6.41], [3.03, 2.87, 4.78], [2.24, 10.34, 6.55], [6.95, 4.32, 5.08], [4.99, 1.65, 4.02], [7.74, 5.21, 7.74], [7.77, 3.8, 2.19], [10.92, 6.45, 2.43], [0.16, 0.84, 1.86], [4.45, 6.23, 8.82], [10.96, 1.22, 7.18], [1.16, 3.47, 2.24], [9.03, 9.5, 10.57], [6.26, 7.07, 6.36], [3.99, 2.43, 9.59], [6.42, 9.22, 0.02], [10.27, 3.02, 3.84], [1.89, 6.86, 0.44], [6.58, 2.87, 9.31], [5.01, 4.59, 3.27], [0.7, 3.59, 6.01], [5.48, 8.01, 3.85], [9.49, 2.95, 0.06], [9.97, 6.79, 8.93], [2.37, 4.02, 8.21], [7.71, 0.93, 0.37], [2.82, 10.91, 3.51], [5.01, 4.09, 7.38], [3.41, 1.67, 7.21], [10.15, 5.65, 6.51], [10.37, 9.77, 7.82], [4.52, 8.9, 7.74], [6.7, 6.79, 9.89], [5.4, 2.03, 1.04], [1.43, 8.29, 8.39], [3.78, 5.37, 5.57], [4.78, 10.49, 5.49], [8.82, 5.64, 4.08], [0.7, 7.79, 5.15], [2.55, 0.11, 9.18], [8.24, 8.57, 2.51], [10.46, 10.49, 4.22], [5.99, 0.12, 9.02], [8.71, 0.37, 8.67], [8.05, 1.79, 4.08], [1.42, 9.35, 1.82], [1.82, 6.28, 6.81], [6.98, 9.53, 5.64], [4.62, 7.24, 1.12], [7.33, 8.92, 8.61]], "Si": [[10.35, 0.34, 8.43], [10.38, 4.07, 6.83]], "Ta": [[1.27, 3.29, 4.19], [2.88, 8.34, 1.09], [0.9, 10.73, 3.08], [2.72, 9.58, 8.17], [1.38, 5.56, 1.8], [8.4, 3.65, 3.94], [3.39, 5.31, 7.5], [5.23, 5.51, 1.7], [5.29, 8.52, 5.61], [3.76, 2.94, 0.39], [2.24, 6.84, 4.81], [7.54, 10.64, 10.12]], "Zr": [[7.37, 2.94, 0.31], [1.93, 2.01, 8.68], [3.18, 0.75, 5.39], [8.02, 6.08, 6.04], [4.54, 0.58, 2.33], [5.35, 1.8, 8.14], [5.31, 8.19, 9.5], [0.27, 2.4, 0.62], [0.02, 7.49, 7.14], [6.25, 8.71, 2.12], [5.01, 3.65, 5.15], [10.02, 1.32, 5.27], [6.65, 0.47, 4.88], [9.87, 4.89, 10.03]]}}, "density": {"method": "The volume that VASP's r²SCAN+rVV10 gave after the learned potential's quench.", "known_error": "It was 4% from the measured density (root mean square) in 45 oxide glasses and dense films.", "g_per_cm3": 6.64}, "thermal_conductivity": {"method": "Calculated by the harmonic theory of Allen and Feldman, in r²SCAN+rVV10 without spin, by our plane-wave PAW DFT code. That relaxed the cell's atoms again at its volume, to 0.003 eV/Å, and found its force constants by perturbation theory, at 500 eV and Γ. They were interpolated to 4×4×4 wavevectors, with the long-ranged forces of the Born charges. A mode's diffusivity sums its couplings to the others by the heat flux, and we gave that sum's delta function a Gaussian's standard deviation of 1.1 meV, which is four spacings of the lower half of the modes. The modes have Bose–Einstein statistics, and the structure is frozen at every temperature. Anharmonicity, the long free paths of sound waves, any electrons' heat and a film's interfaces are left out.", "known_error": "It usually reads low, and it failed its check on films. For about 55 bulk oxide glasses at room temperature, it gave a median 0.8 of the measured value, and 0.65 to 1.1 for eight in ten. About a quarter of those were measured as diffusivities, which we multiplied by our own heat capacities. For 19 oxide and nitride films the median was 0.8 too, but that range was 0.5 to 1.6, and it predicted the changes between one laboratory's films no better than assuming none. In–Zn and In–Ga–Zn oxides read 0.45 to 0.75, and no oxide of Hf or Zr could be checked. Other temperatures are nearly unchecked, and the cold values can be much lower still, as Si₃N₄'s was at 100 K.", "at_300_k_w_per_m_k": 0.809, "along_x_y_and_z_at_300_k_w_per_m_k": [0.829, 0.831, 0.768], "by_temperature_w_per_m_k": {"100 K": 0.398, "150 K": 0.552, "200 K": 0.665, "250 K": 0.748, "300 K": 0.809, "400 K": 0.888, "500 K": 0.934, "600 K": 0.961}}, "dielectric_response": {"method": "Perturbation theory in r²SCAN+rVV10 by our DFT code, on a shifted 2×2×2 mesh, with the ions' part from the harmonic modes at Γ. One soft mode can dominate that part in a cell.", "known_error": "These weren't themselves checked against measurements. In 356 oxide cells both constants were a median 2% above those of a method in VASP, whose static constant erred by about 25% against measured oxides. That one was 1.6 to 1.8 times too high for five of nine films with much La or Zr, and only 0.4 to 0.6 of the four highest measured constants, those of Nb₂O₅, SrTa₂O₆, LaLuO₃ and a bismuth borate.", "electronic_dielectric_constant": 4.31, "static_dielectric_constant": 20.8, "mean_born_charges_e": {"Hf": 4.94, "O": -2.47, "Si": 3.64, "Ta": 5.86, "Zr": 5.38}}, "run_times": ["r²SCAN+rVV10 relaxation, perturbation theory with a field and Allen–Feldman sums in our DFT code (102 atoms): 541 s on 16 vCPUs (AMD EPYC)."]}